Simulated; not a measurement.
{"formula": "SrB4O7", "space_group": "Pmn2_1", "property": "relaxed structure and ground state", "method": {"name": "AM05", "program": "VASP 6.6.1", "in_general": "The crystal is relaxed with density functional theory in VASP, a plane-wave PAW code, using AM05, a GGA functional, with spin. DFT starts from a learned potential's guess (PET-MAD or PET-OMat) where that lies near the starting structure, and from the starting structure too where the guess goes far. A few collinear magnetic orders are tried wherever a moment survives, and the relaxation keeps the starting symmetry unless such an order lowers it. All this is at 0 K, for perfectly ordered crystals, without zero-point energy, spin–orbit coupling, a Hubbard U or long-range dispersion forces. VASP gives the energies, forces and stresses, and our own optimiser moves the atoms and the cell, with the stress corrected for the finite cutoff."}, "values": {"volume_Å3_per_atom": 8.41, "density_g_per_cm3": 3.99, "band_gap_eV": 7.24, "least_direct_gap_eV": 7.61, "magnetic_order": "none"}, "structure": {"cell": {"a": 10.742, "b": 4.432, "c": 4.242}, "sites": [["Sr", "2a", 0, 0.2122, 0], ["B", "4b", 0.1216, 0.6744, 0.475], ["B", "4b", 0.2489, 0.8225, 0.9995], ["O", "2a", 0, 0.7715, 0.5823], ["O", "4b", 0.1352, 0.7283, 0.1387], ["O", "4b", 0.1414, 0.3567, 0.5458], ["O", "4b", 0.222, 0.868, 0.6425]], "relaxed_in": "AM05", "starting_structure": "a measured one from the Crystallography Open Database", "before_relaxation": {"space_group": "Pmn2_1", "cell": {"a": 10.724, "b": 4.447, "c": 4.239}, "sites": [["Sr", "2a", 0, 0.212, 0], ["B", "4b", 0.122, 0.674, 0.469], ["B", "4b", 0.249, 0.821, 0.995], ["O", "2a", 0, 0.774, 0.576], ["O", "4b", 0.135, 0.726, 0.132], ["O", "4b", 0.141, 0.357, 0.541], ["O", "4b", 0.223, 0.868, 0.636]]}}, "measured": ["Measured at an unlisted temperature: a = 10.724 Å, b = 4.447 Å and c = 4.239 Å (Gaodeng Xuexiao Huaxue Xuebao 22, 154, 2001; COD 1532016). The relaxed volume is 0.1% smaller. In the measured cell, the relaxed fractional coordinates put every atom within 0.03 Å of its measured place."], "notes_on_the_results": {"notes": ["Relaxed SrB₄O₇: space group Pmn2_1, 24 atoms in the primitive cell, 8.41 Å³ per atom, 3.99 g/cm³", "Neighbours: Sr has 15 O at 2.54 to 3.21 Å [1 more O at 3.50 Å]. B1 and B2 have 4 O at 1.42 to 1.55 Å. O1 has 2 B at 1.45 Å (129° apart) and 1 Sr at 2.64 Å. O2 has 2 B at 1.42 and 1.45 Å (123° apart) and 2 Sr at 2.66 and 2.77 Å. O3 has 2 B at 1.43 and 1.45 Å (129° apart) and 2 Sr at 2.54 and 2.84 Å. O4 has 3 B (1 at 1.53 and 2 at 1.55 Å) and 1 Sr at 3.07 Å. The shortest Sr–B distance is 3.16 Å.", "Elemental O couldn't be calculated in AM05, so there is no formation energy.", "Magnetism: no moments survive from a start with parallel spins.", "Band gap (AM05): 7.24 eV, indirect, from a point near k = (0.06, 0.5, 0.42) to Γ. The least direct gap is 7.61 eV, at Γ. Here k is in the reciprocal axes of the conventional cell."]}, "run_times": {"this_calculation": ["VASP, AM05 single point, 2 runs (24 atoms): 66 s (100 k-points) and 74 s (24 k-points, spin-polarised, light settings) on 32 vCPUs.", "The learned potential PET-OMat, finite-difference Hessian to precondition DFT's relaxation (24 atoms): 12 s on 4 vCPUs (AMD EPYC).", "VASP, AM05 relaxation (24 atoms, 24 k-points, 3 steps): 1.8 min on 32 vCPUs (AMD EPYC).", "VASP, AM05 single point with band energies (24 atoms, 60 k-points, bands at 131 k-points): 2.9 min on 32 vCPUs (Intel Xeon).", "Together these used 3.8 vCPU-hours."]}}